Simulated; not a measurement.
{"molecule": "GaBr3(thf)", "what": "The cross section and rate for the ionisation of tribromo(tetrahydrofuran)gallium by electrons, with its polarisability, in the gas", "formula": "C4H8Br3GaO", "ligands": {"thf": "tetrahydrofuran"}, "about": "Each species is calculated as one molecule in vacuum, in its lowest form found. Molecules are chosen to fill series, and some have never been made.", "series": ["The ions of MBr3(thf), in the gas", "The ions of Ga(thf)X3, in the gas", "The ions of GaBr3L (L neutral), in the gas"], "method": {"structure": "The lowest form found of the neutral, a singlet, from starts that the learned potential OrbMol-v2 proposed. It was relaxed in ωB97X-D3(BJ), in PySCF.", "cross_section": "The binary-encounter-Bethe (BEB) model of Kim and Rudd (Phys. Rev. A 50, 3954), a formula with no fitted constant, on the binding and kinetic energies of Hartree–Fock orbitals from PySCF 2.15.1. Those are in def2-TZVP. The level with the largest share (84%) of the orbital that ωB97X-D3(BJ)'s ion lacks is moved to ωB97M-V's vertical ionisation energy, as is any that lies above that, and the others keep Hartree–Fock's energies, which are often too deep. The rates depend strongly on those levels, so they're rougher than the peak. It's the total over all the ions that a collision gives, but leaves out excitation followed by autoionisation. Orbitals of like energies are listed together. Atoms beyond Ne have that basis uncontracted, and SBKJC core potentials, after Huo and Kim (Chem. Phys. Lett. 319, 576). Ionisation from those cores is left out.", "on_G₀W₀'s_levels": "The same sum, on ωB97X-D3(BJ)'s orbitals in that basis, with their binding energies from PySCF's G₀W₀ (density-fitted, by analytic continuation), and with no level moved. Each estimates a band of the photoelectron spectrum, without spin–orbit coupling, though beyond about 20 eV a real band often breaks up into satellites. Levels that DFT puts deeper than 40 eV only keep DFT's energies, and are marked so. A level's make-up is Löwdin's, in the free atoms' orbitals.", "dipole_and_polarisability": "ωB97M-V without its VV10 term, in PySCF, with all electrons in x2c-TZVPPall and diffuse functions. The polarisability is the electronic part alone, from the dipole in small static fields."}, "checks_against_measurements": ["On 13 measured peak cross sections of main-group molecules (etchants, CO2 and halides of Si, Ga, Ge and Sn), BEB on Hartree–Fock's levels is off by a mean of 1.54 Å² (20.6%), and it misses the limits that were set beforehand (20% in values, 50% in their differences, and 85% of those with the right sign). Its mean signed error is -9.8%, and its largest is 3.71 Å². Its differences between related molecules are 38% off, and 10 of the 11 that are clearly not zero have the right sign. On those 13, BEB on G₀W₀'s levels is off by 22.7%, and misses the limits too. On 7 more (alcohols, oxides of nitrogen and C2H2), which are too few to judge, the two are off by 12.5% and 20.6%, or 16.1% and 19.5% with a rough value for SiMe4.", "The rates, and the cross sections away from the peak, aren't checked.", "On 240 measured photoelectron bands up to 20 eV, of 50 small closed-shell molecules with no metal (matched in order), G₀W₀ is off by a mean of 0.24 eV (1.6%) and at most 1.0 eV, which passes the limit of 3% that was set beforehand. On 58 measured first bands of closed shells, many with heavy atoms, G₀W₀ is off by a mean of 0.15 eV (1.3%) and at most 0.5 eV, which passes the limit of 3% that was set beforehand. Radicals' aren't checked.", "On 16 measured polarisabilities (of hydrides, halides, three metallocenes and OsO4), ωB97M-V is off by a mean of 0.31 Å³ (3.6%), which passes the limit of 6% that was set beforehand, as do its trends. It had no case like this one, so this counts as unchecked."], "vertical_ionisation_energy_eV": {"ωB97M-V": 10.04, "PBE0-D3(BJ)": 9.52, "r²SCAN-D4": 9.28, "B2GP-PLYP-D3(BJ)": 10.02}, "Hartree–Fock_orbitals_[binding_eV,kinetic_eV,electrons]": [[10.7, 18.7, 2, "moved to the ionisation energy"], [10.9, 20.4, 4], [11.2, 20.0, 4], [11.5, 20.0, 2], [12.5, 21.3, 4], [13.5, 46.2, 2], [14.1, 30.1, 2], [14.3, 37.8, 2], [14.7, 30.5, 2], [14.8, 34.6, 2], [16.2, 35.6, 2], [16.8, 38.4, 2], [17.4, 27.2, 2], [17.9, 42.7, 2], [20.1, 34.4, 2], [20.5, 36.9, 2], [23.3, 37.7, 2], [23.6, 42.2, 2], [27.3, 20.7, 4], [27.8, 17.1, 2], [28.5, 39.9, 2], [30.2, 42.5, 2], [33.5, 347.0, 10], [39.5, 68.6, 2], [124.7, 166.7, 6], [180.6, 88.5, 2], [307.4, 436.0, 8], [561.8, 794.4, 2]], "BEB_cross_section_Å²": {"12 eV": 0.91, "15 eV": 3.99, "20 eV": 9.57, "30 eV": 17.2, "50 eV": 23.4, "70 eV": 24.6, "100 eV": 23.7, "200 eV": 18.7, "500 eV": 11.0, "1000 eV": 6.74}, "its_peak": {"eV": 72, "Å²": 24.6}, "BEB_rate_coefficient_for_Maxwellian_electrons_m³_per_s": {"kT = 2 eV": {"value": 5.9e-16, "with_the_methods'_highest_and_lowest_ionisation_energies": [5.9e-16, 6.8e-16]}, "kT = 3 eV": {"value": 5.1e-15, "with_the_methods'_highest_and_lowest_ionisation_energies": [5.1e-15, 5.6e-15]}, "kT = 5 eV": {"value": 3.4e-14, "with_the_methods'_highest_and_lowest_ionisation_energies": [3.4e-14, 3.6e-14]}, "kT = 10 eV": {"value": 1.7e-13, "with_the_methods'_highest_and_lowest_ionisation_energies": [1.7e-13, 1.8e-13]}}, "on_G₀W₀'s_levels": {"G₀W₀_levels_[binding_eV,kinetic_eV,electrons,make-up]": [[10.1, 18.9, 2, "100% Br 4p"], [10.4, 21.5, 6, "98% Br 4p"], [10.6, 21.3, 2, "99% Br 4p"], [10.8, 22.3, 2, "86% Br 4p"], [11.6, 40.5, 2, "41% Br 4p, 33% O 2p"], [11.9, 21.7, 2, "79% Br 4p"], [12.1, 33.1, 2, "44% Br 4p"], [13.3, 30.2, 2, "52% C 2p, 44% H 1s"], [13.4, 40.6, 2, "67% C 2p"], [13.8, 36.4, 4, "52% C 2p"], [15.0, 33.7, 2, "39% C 2p"], [15.5, 35.1, 2, "39% C 2p, 20% H 1s"], [16.2, 27.7, 2, "65% C 2p, 30% H 1s"], [16.4, 42.8, 2, "38% C 2p, 33% O 2p"], [18.3, 32.2, 2, "54% C 2p, 21% O 2p"], [18.6, 36.9, 2, "36% C 2p, 31% O 2p"], [21.0, 39.5, 2, "32% C 2p, 28% C 2s"], [21.1, 44.0, 2, "33% C 2s, 27% H 1s"], [23.3, 47.8, 4, "78% Br 4s"], [23.8, 42.8, 2, "76% Br 4s"], [25.1, 44.0, 2, "50% C 2s"], [26.2, 90.4, 2, "42% C 2s"], [27.0, 317.6, 2, "91% Ga 3d"], [27.0, 340.6, 6, "97% Ga 3d"], [27.2, 270.7, 2, "75% Ga 3d"], [33.5, 67.3, 2, "59% O 2s"], [106.5, 165.5, 6, "100% Ga 3p", "DFT's"], [157.3, 87.8, 2, "100% Ga 3s", "DFT's"], [281.3, 435.5, 8, "99% C 1s", "DFT's"], [525.3, 793.8, 2, "100% O 1s", "DFT's"]], "BEB_cross_section_Å²": {"12 eV": 1.47, "15 eV": 5.21, "20 eV": 11.5, "30 eV": 19.9, "50 eV": 26.3, "70 eV": 27.4, "100 eV": 26.3, "200 eV": 20.7, "500 eV": 12.2, "1000 eV": 7.45}, "its_peak": {"eV": 70, "Å²": 27.4}, "BEB_rate_coefficient_for_Maxwellian_electrons_m³_per_s": {"kT = 2 eV": 8e-16, "kT = 3 eV": 6.6e-15, "kT = 5 eV": 4.1e-14, "kT = 10 eV": 2e-13}, "agreement": "Its first level, at 10.12 eV, is within 1% of ωB97M-V's vertical ionisation energy without its spin–orbit shift. Its peak is 11% above that on Hartree–Fock's levels, and its rate at kT = 3 eV is 29% above theirs."}, "in_ωB97M-V": {"dipole_moment_D": 6.63, "mean_polarisability_Å³": 21.1}, "atoms_in_ωB97X-D3(BJ)_Å": "Ga 0.000 0.000 0.000; Br 1.660 0.895 -1.319; Br -1.970 -0.466 -1.059; Br -0.078 0.774 2.148; C 1.948 -3.662 -0.640; C 2.940 -2.748 0.084; C 2.034 -1.930 0.991; O 0.770 -1.832 0.256; C 0.776 -2.730 -0.899; H 2.347 -4.082 -1.575; H 1.641 -4.497 0.009; H 3.703 -3.297 0.654; H 3.449 -2.086 -0.634; H 1.809 -2.430 1.945; H 2.394 -0.912 1.188; H 0.923 -2.118 -1.803; H -0.208 -3.212 -0.938", "run_times": ["ωB97X-D3(BJ) relaxations of a neutral species, with its vibrations, and its single points in four functionals and with spin–orbit coupling, and its ions at that structure, its Hartree–Fock orbitals and its dipole in small fields, in PySCF (17 atoms): 1,519 s on 16 vCPUs (AMD EPYC).", "ωB97X-D3(BJ) single points of a neutral and its cation, with the neutral's Hartree–Fock orbitals and G0W0 levels, in PySCF (17 atoms): 715 s on 16 vCPUs (Intel Xeon)."]}